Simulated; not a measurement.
{"formula": "YHf2Pd9", "space_group": "P4/mmm", "property": "relaxed structure and formation energy", "method": {"name": "r²SCAN", "program": "dft", "known_error": "On alloys and other crystals with few anions or none in our tests, it missed measured formation enthalpies by 0.05 eV per atom and volumes by 1.5% on average. Its competing phases and elements may have used any of our builds. Put on one zero, their energies agreed within 0.13 meV per atom in nine of ten, but about one magnetic run in fifty ended in another state."}, "notes": ["A learned potential took the relaxation's first steps, and DFT finished it. No distortion of lower symmetry was looked for, except any that an order of spins or orbitals brings, so the crystal may be unstable against one.", "The values with spin–orbit coupling rest on a further run, with no atom moved. All the others leave it out.", "The hull is built from a list of measured and predicted phases of these elements, in the same method. Most of those were relaxed by a learned potential and then loosely by DFT, which in a few left the potential's cell as it was.", "In our tests the cohesive energies of 22 transition metals missed by 0.4 eV per atom on average, and a compound carries its elements' errors in proportion.", "The states at the Fermi level are averaged over about 0.1 eV.", "A label such as Pd1 counts that element's sites, in the structure's order.", "The formation energy is relative to hcp Y (ferromagnetic in r²SCAN, unlike the real metal; the moments lower that metal by about 40 meV per Y atom), hcp Hf and fcc Pd (ferromagnetic in r²SCAN, unlike the real metal; the moments lower that metal by about 10 meV per Pd atom).", "Our list of phases has no other structure of this formula, so none was compared."], "values": {"formation_energy_eV_per_atom": -0.899, "energy_above_hull_meV_per_atom": 0, "cohesive_energy_eV_per_atom": 5.38, "band_gap_eV": 0.0, "states_at_fermi_level_per_eV_per_atom": 0.12, "unenhanced_sommerfeld_coefficient_mJ_per_K2_per_mol_of_atoms": 0.28, "density_g_per_cm3": 11.99, "volume_Å3_per_atom": 16.2, "magnetic_order": "none", "formation_energy_with_spin_orbit_eV_per_atom": -0.896, "band_gap_with_spin_orbit_eV": 0.0, "states_at_fermi_level_with_spin_orbit_per_eV_per_atom": 0.12, "dimensions_of_bonding": 3, "is_polar": false, "nearest_neighbours_Å": {"Hf–Pd": 2.77, "Pd–Pd": 2.8, "Y–Pd": 2.84}, "neighbours": {"Y": "12 Pd (4 at 2.84 and 8 at 2.92 Å) [cuboctahedron]", "Hf": "12 Pd (4 at 2.77, 4 at 2.83 and 4 at 2.84 Å) [cuboctahedron]", "Pd1": "4 Y at 2.84 Å and 8 Pd at 2.92 Å [cuboctahedron]", "Pd2": "8 Pd (4 at 2.80 and 4 at 2.84 Å) and 4 Hf at 2.83 Å [cuboctahedron]", "Pd3": "8 Pd at 2.80 Å and 4 Hf at 2.84 Å [cuboctahedron]", "Pd4": "2 Hf at 2.77 Å, 8 Pd (2 at 2.80, 4 at 2.84 and 2 at 2.92 Å) and 2 Y at 2.92 Å [cuboctahedron]"}, "lowest_mixture_of_other_formulas": [{"formula": "YHf3Pd12", "space_group": "P4/mmm", "share_of_atoms": 0.667, "formation_energy_eV_per_atom": -0.896, "structure_is_by_analogy": true}, {"formula": "YHfPd6", "space_group": "P4/mmm", "share_of_atoms": 0.333, "formation_energy_eV_per_atom": -0.899, "structure_is_by_analogy": true}], "energy_above_that_mixture_meV_per_atom": -2}, "structure": {"cell": {"a": 4.012, "c": 12.077}, "sites": [["Y", "1a", 0, 0, 0], ["Hf", "2g", 0, 0, 0.3344], ["Pd", "1c", 0.5, 0.5, 0], ["Pd", "2e", 0, 0.5, 0.5], ["Pd", "2h", 0.5, 0.5, 0.338], ["Pd", "4i", 0, 0.5, 0.1761]], "relaxed_in": "r²SCAN", "before_relaxation": {"source": "a calculated one from the Alexandria database", "space_group": "P4/mmm", "cell": {"a": 4.048, "c": 12.161}, "sites": [["Y", "1a", 0, 0, 0], ["Hf", "2g", 0, 0, 0.3337], ["Pd", "1c", 0.5, 0.5, 0], ["Pd", "2e", 0, 0.5, 0.5], ["Pd", "2h", 0.5, 0.5, 0.3379], ["Pd", "4i", 0, 0.5, 0.1761]]}}, "notes_on_the_results": {"notes": ["The relaxed crystal is itself among the listed phases, one from Alexandria.", "No lower state came from starting with parallel spins."]}, "run_times": {"relaxation_and_ground_state": ["The learned potential PET-MAD, first guess at the structure, which DFT may not use (12 atoms): 13 s on 4 vCPUs (AMD EPYC).", "r²SCAN single point, 5 runs (12 atoms): from 13 s (50 k-points, spin-polarised) to 24 s (432 k-points) on 4 vCPUs (AMD EPYC), summing to 89 s.", "r²SCAN relaxation, 2 runs (12 atoms): 12 s (243 k-points, 5 steps) and 14 s (432 k-points, 4 steps) on 16 vCPUs (AMD EPYC).", "r²SCAN single point with band energies (12 atoms, 256 k-points, bands at 115 k-points): 14 s on 16 vCPUs (AMD EPYC).", "r²SCAN single point with density of states (12 atoms, 147 k-points, 1,176-point k-mesh for the density of states): 10 s on 16 vCPUs (AMD EPYC).", "r²SCAN+SOC single point with density of states (12 atoms, 147 k-points, 1,176-point k-mesh for the density of states): 42 s on 16 vCPUs (AMD EPYC).", "Together these used 31 vCPU-minutes."]}}